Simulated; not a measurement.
{"formula": "K2CuIn3Se6", "space_group": "C2/c", "property": "the gap in a hybrid made for molecules, with unscreened exchange at long range", "method": {"name": "a long-range corrected hybrid, starting from the crystal as relaxed in r²SCAN+rVV10", "program": "dft", "settings": {"hybrid": "CAM-B3LYP"}, "run_in": "CAM-B3LYP", "as_run": ["The DFT code calculated the crystal as relaxed in r²SCAN+rVV10, with no atom moved, in CAM-B3LYP, which has 19% exact exchange at short range and 65% at long range, with parameters fitted to molecules."], "in_general": "CAM-B3LYP (Yanai et al., 2004) and LC-ωPBE (Vydrov and Scuseria, 2006) lack a crystal's screening. Spin–orbit coupling and zero-point motion are left out. Allowing for those, in our tests CAM-B3LYP's gaps were 1 to 3 eV too wide in semiconductors and main-group oxides, and LC-ωPBE's 4 to 5, reaching 5 and 7 with partly filled d shells. CAM-B3LYP was within about 1 eV in alkali halides and alkaline-earth fluorides. The DFT code gives the levels and the moments. Our own scripts find the band edges, taking levels between the k-mesh's points from a like hybrid of shorter range."}, "notes": ["The DFT code calculated the crystal as relaxed in r²SCAN+rVV10, with no atom moved, in CAM-B3LYP, which has 19% exact exchange at short range and 65% at long range, with parameters fitted to molecules."], "values": {"band_gap_by_CAM-B3LYP_in_eV": 4.38}, "structure": {"cell": {"a": 11.464, "b": 11.473, "c": 21.231, "beta": 97.87}, "sites": [["K", "8f", 0.0696, 0.1747, 0.0838], ["K", "8f", 0.1538, 0.451, 0.4162], ["Cu", "8f", 0.25, 0.1869, 0.75], ["In", "4e", 0, 0.0613, 0.25], ["In", "4e", 0, 0.5647, 0.25], ["In", "8f", 0.0346, 0.1869, 0.8859], ["In", "8f", 0.2154, 0.437, 0.6138], ["Se", "8f", 0.061, 0.3217, 0.5381], ["Se", "8f", 0.1037, 0.4218, 0.1794], ["Se", "8f", 0.1247, 0.0595, 0.68], ["Se", "8f", 0.1395, 0.2042, 0.3206], ["Se", "8f", 0.1602, 0.3145, 0.82], ["Se", "8f", 0.1686, 0.0521, 0.962]], "relaxed_in": "r²SCAN+rVV10", "starting_structure": "a measured one from the Crystallography Open Database"}, "notes_on_the_results": {"notes": ["Band gap (CAM-B3LYP): 4.38 eV, direct, at Γ. r²SCAN+rVV10's own gap is 1.11 eV, and direct."]}, "run_times": {"this_calculation": ["CAM-B3LYP single point (48 atoms, 4 k-points): 11 min on 32 vCPUs (AMD EPYC)."]}}